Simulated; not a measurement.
{"formula": "La4GeSb2Se", "space_group": "P2/m", "property": "relaxed structure and formation energy", "method": {"name": "r²SCAN+rVV10", "program": "dft"}, "notes": ["A learned potential took the relaxation's first steps, and DFT finished it. No distortion of lower symmetry was looked for, except any that an order of spins or orbitals brings, so the crystal may be unstable against one.", "The values with spin–orbit coupling rest on a further run, with no atom moved. All the others leave it out.", "The hull is built from a list of measured and predicted phases of these elements, in the same method. Most of those were relaxed by a learned potential and then loosely by DFT, which in a few left the potential's cell as it was.", "The states at the Fermi level are averaged over about 0.1 eV.", "A label such as La1 counts that element's sites, in the structure's order.", "The formation energy is relative to double hcp La, diamond Ge, rhombohedral Sb and trigonal Se.", "Our list of phases has no other structure of this formula, so none was compared."], "structure": {"cell": {"a": 7.77, "b": 4.494, "c": 7.799, "beta": 109.35}, "sites": [["La", "2m", 0.2469, 0, 0.7604], ["La", "2n", 0.2421, 0.5, 0.2369], ["Ge", "1a", 0, 0, 0], ["Sb", "1f", 0, 0.5, 0.5], ["Sb", "1g", 0.5, 0, 0.5], ["Se", "1e", 0.5, 0.5, 0]], "relaxed_in": "r²SCAN+rVV10", "before_relaxation": {"source": "a calculated one from the Alexandria database", "space_group": "P2/m", "cell": {"a": 7.788, "b": 4.504, "c": 7.823, "beta": 109.35}, "sites": [["La", "2m", 0.2477, 0, 0.7608], ["La", "2n", 0.2425, 0.5, 0.237], ["Ge", "1a", 0, 0, 0], ["Sb", "1f", 0, 0.5, 0.5], ["Sb", "1g", 0.5, 0, 0.5], ["Se", "1e", 0.5, 0.5, 0]]}}, "values": {"formation_energy_eV_per_atom": -1.584, "energy_above_hull_meV_per_atom": 19, "cohesive_energy_eV_per_atom": 5.24, "band_gap_eV": 0.0, "states_at_fermi_level_per_eV_per_atom": 0.12, "unenhanced_sommerfeld_coefficient_mJ_per_K2_per_mol_of_atoms": 0.29, "density_g_per_cm3": 6.14, "volume_Å3_per_atom": 32.12, "magnetic_order": "none", "formation_energy_with_spin_orbit_eV_per_atom": -1.588, "band_gap_with_spin_orbit_eV": 0.0, "states_at_fermi_level_with_spin_orbit_per_eV_per_atom": 0.13, "dimensions_of_bonding": 3, "is_polar": false, "nearest_neighbours_Å": {"La–Ge": 3.09, "La–Se": 3.14, "La–Sb": 3.21}, "neighbours": {"La1": "1 Ge at 3.09 Å, 2 Se at 3.16 Å and 3 Sb (2 at 3.21 and 1 at 3.26 Å)", "La2": "2 Ge at 3.11 Å, 1 Se at 3.14 Å and 3 Sb (1 at 3.21 and 2 at 3.25 Å)", "Ge": "6 La (2 at 3.09 and 4 at 3.11 Å) [octahedron]", "Sb1": "6 La at 3.21 Å [octahedron]", "Sb2": "6 La (4 at 3.25 and 2 at 3.26 Å) [octahedron]", "Se": "6 La (2 at 3.14 and 4 at 3.16 Å) [SeLa₆ octahedron]"}, "lowest_mixture_of_other_formulas": [{"formula": "LaSb", "space_group": "Fm-3m", "share_of_atoms": 0.5, "formation_energy_eV_per_atom": -1.52, "structure_is_from": "the Materials Project"}, {"formula": "La3GeSe2", "space_group": "Immm", "share_of_atoms": 0.375, "formation_energy_eV_per_atom": -1.928, "structure_is_from": "OQMD"}, {"formula": "LaGe", "space_group": "Cmcm", "share_of_atoms": 0.125, "formation_energy_eV_per_atom": -0.961, "structure_is_from": "the Materials Project"}], "energy_above_that_mixture_meV_per_atom": 19}, "notes_on_the_results": {"notes": ["No lower state came from starting with parallel or opposed spins.", "It has no gap, as the valence and conduction bands overlap, by at least 0.63 eV.", "With spin–orbit coupling it has no gap, as the valence and conduction bands overlap by at least 0.55 eV. Without it there is none, as they overlap by at least 0.63 eV. The two overlaps come from different k-points, so a change in them needn't all be the coupling's."], "on_the_method": {"known_error": "On compounds with a large volume per atom in our tests, it missed measured formation enthalpies by 0.06 eV per atom and volumes by 1.7% on average. Its competing phases and elements may have used any of our builds. Put on one zero, their energies agreed within 0.13 meV per atom in nine of ten, but about one magnetic run in fifty ended in another state."}}, "run_times": {"relaxation_and_ground_state": ["The learned potential PET-MAD, first guess at the structure, which DFT may not use (8 atoms): 12 s on 4 vCPUs (Intel Xeon).", "r²SCAN+rVV10 single point, 5 runs (8 atoms): from 10 s (128 k-points, light settings) to 16 s (140 k-points, light settings) on 4 vCPUs (AMD EPYC), summing to 60 s.", "r²SCAN+rVV10 single point, 8 runs: from 6 s (8 atoms, 120 k-points, spin-polarised, light settings) to 13 s (16 atoms, 4×4×4 k-mesh, spin-polarised, light settings) on 16 vCPUs (AMD EPYC), summing to 77 s.", "r²SCAN+rVV10 relaxation (8 atoms, 128 k-points, 5 steps): 14 s on 16 vCPUs (AMD EPYC).", "r²SCAN+rVV10 single point with band energies, 3 runs (8 atoms, 168 k-points): from 8 s (bands at 27 k-points) to 15 s (bands at 265 k-points) on 16 vCPUs (AMD EPYC), summing to 34 s.", "r²SCAN+rVV10 single point with density of states (8 atoms, 80 k-points, 640-point k-mesh for the density of states): 11 s on 16 vCPUs (AMD EPYC).", "r²SCAN+rVV10+SOC single point with density of states (8 atoms, 80 k-points, 640-point k-mesh for the density of states): 43 s on 16 vCPUs (AMD EPYC).", "r²SCAN+rVV10+SOC single point with band energies (8 atoms, 80 k-points, bands at 15 k-points): 17 s on 16 vCPUs (AMD EPYC).", "Together these used 57 vCPU-minutes."]}}